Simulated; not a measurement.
{"material": "amorphous Ti₀.₉Si₀.₁O₂ on 3C-SiC", "family": "amorphous insulators on silicon, germanium and other cubic channels", "design": {"channel": "3C-SiC", "host": "Ti", "guest": "Si", "share": 0.1, "nitrogen": 0}, "what": "one periodic stack of amorphous Ti₀.₉Si₀.₁O₂ and 3C-SiC(001), with two interfaces", "formula": "Ti25C60O76Si73", "method": "A stack is periodic, with two abrupt interfaces on 3C-SiC(001), and has no native oxide, interlayer, hydrogen or fixed charge. Both of the channel's faces end in Si. The insulator has just enough extra anions to take the electrons of the faces' cut bonds. The insulator was melted and quenched between the faces by the learned potential PET-MAD, with every mass set to 25 u, under restraints that keep the channel whole, its back bonds free of anions, the anions apart and the film unpolarised. Then r²SCAN relaxed it for up to about eight steps at one k-point, with the channel's inner planes held, and lined up the two sides by the potentials at their atoms. The insulator's edges are medians over 6 cells of the glass alone, which PET-MAD quenched and r²SCAN relaxed. They are from PBE0 with 1/ε∞ of exact exchange, in one snapshot of PET-MAD's zero-point and 300 K vibrations. The channel's edges are HSE06's at r²SCAN's lattice, with the valence edge raised as spin–orbit coupling raises r²SCAN's. The code is our DFT code, but for the channel's lattice and spin–orbit shift and the glass's ε∞, which are VASP's.", "check_against_measurements": {"summary": "This method failed its check, against internal photoemission from one group on 12 channels and photoemission from seven groups on silicon. Between channels, a change in the insulator's conduction edge over the channel's valence edge was 0.68 eV off (root mean square), where 0.5 was allowed and predicting no change gives 0.70. A change of insulator was 0.69 eV off for electrons, against 0.64, and 0.87 for holes, against 0.92. Without silica, both were about twice as far off as predicting no change. Against internal photoemission, the conduction edges of insulators other than silica lay 0.5 eV too low on silicon, on average, and 0.5 eV too high on germanium. Barriers for holes were 0.7 eV too high on average, and Al₂O₃'s and HfO₂'s on silicon 0.9 to 2.3 eV too high. Nine of the alloy channels weren't compared, SiGe among them. The channel's gap, which the barrier for electrons subtracts, is unchecked, as are the density, the permittivity and the bonds.", "properties": {}}, "caveats": ["The potential feels no long-range field, and it sets where the ions near the interface end up, and so the interface's dipole. Melting eight pairs again in r²SCAN moved their mean barriers by up to 0.7 eV, and the standard errors leave that out.", "A stack has a gap if r²SCAN gives it over 0.3 eV at its one k-point. The others are averaged in, and the mean is unsound if they are the majority.", "By our own rule, a cell is partly crystallised if its cations' strongest Bragg peak is over half a perfect crystal's. Glassy ones have 0.15 to 0.4 of it, and some lie between.", "The hybrid's gaps of these glasses can miss those of real films by about 2 eV either way. Silica's is 9.9 eV against a measured 8.9 (Afanas'ev and Stesmans, 2000)."], "this_stack": {"electron_barrier_ev": 0.616, "hole_barrier_ev": 2.164, "r2scan_gap_at_one_k_point_ev": 1.727}, "mean_of_all_stacks": {"electron_barrier_ev": 0.934, "hole_barrier_ev": 1.845, "percent_with_a_gap": 100.0}, "partly_crystallised": false, "strongest_bragg_peak_of_the_cations": 0.25, "mean_atom_of_the_channel_faces": {"bonds_to_insulator_anions": 2.0, "bonds_to_insulator_cations": 0.0, "bonds_along_the_face": 0.0, "share_with_under_four_bonds": 0.0}, "largest_force_left_ev_angstrom": 0.04, "quench_ps": 13.8, "structure_from_learned_potential": {"lattice_angstrom": [[8.708, 4.354, 0.0], [-4.354, 8.708, 0.0], [0.0, 0.0, 30.221]], "sites_fractional": [["Si", 0.025, 0.0207, 0.4371], ["Si", 0.3103, 0.1029, 0.428], ["Si", 0.2274, 0.4077, 0.4295], ["Si", 0.5085, 0.5031, 0.4291], ["Si", 0.3792, 0.7937, 0.4285], ["Si", 0.6621, 0.889, 0.4367], ["Si", 0.586, 0.1949, 0.4272], ["Si", 0.8711, 0.3019, 0.4404], ["Si", 0.7987, 0.6024, 0.4321], ["Si", 0.093, 0.6999, 0.4315], ["C", 0.2567, 0.2536, 0.3941], ["C", 0.3466, 0.9484, 0.3935], ["C", 0.4468, 0.6487, 0.3943], ["C", 0.5494, 0.3508, 0.3938], ["C", 0.644, 0.0414, 0.3966], ["C", 0.7433, 0.7533, 0.3986], ["C", 0.8493, 0.4493, 0.3988], ["C", 0.9509, 0.1591, 0.4008], ["C", 0.0448, 0.8576, 0.3993], ["C", 0.1512, 0.5513, 0.396], ["Si", 0.099, 0.2041, 0.3613], ["Si", 0.1949, 0.9009, 0.3599], ["Si", 0.2986, 0.5997, 0.3589], ["Si", 0.402, 0.3014, 0.3581], ["Si", 0.4979, 0.9968, 0.3589], ["Si", 0.5985, 0.7007, 0.36], ["Si", 0.7021, 0.3997, 0.36], ["Si", 0.8006, 0.0982, 0.3626], ["Si", 0.8958, 0.8044, 0.3623], ["Si", 0.9996, 0.4975, 0.3613], ["C", 0.15, 0.05, 0.3242], ["C", 0.45, 0.15, 0.3242], ["C", 0.35, 0.45, 0.3242], ["C", 0.65, 0.55, 0.3242], ["C", 0.55, 0.85, 0.3242], ["C", 0.85, 0.95, 0.3242], ["C", 0.75, 0.25, 0.3242], ["C", 0.05, 0.35, 0.3242], ["C", 0.95, 0.65, 0.3242], ["C", 0.25, 0.75, 0.3242], ["Si", 0.0, 0.0, 0.2881], ["Si", 0.3, 0.1, 0.2881], ["Si", 0.2, 0.4, 0.2881], ["Si", 0.5, 0.5, 0.2881], ["Si", 0.4, 0.8, 0.2881], ["Si", 0.7, 0.9, 0.2881], ["Si", 0.6, 0.2, 0.2881], ["Si", 0.9, 0.3, 0.2881], ["Si", 0.8, 0.6, 0.2881], ["Si", 0.1, 0.7, 0.2881], ["C", 0.25, 0.25, 0.2521], ["C", 0.35, 0.95, 0.2521], ["C", 0.45, 0.65, 0.2521], ["C", 0.55, 0.35, 0.2521], ["C", 0.65, 0.05, 0.2521], ["C", 0.75, 0.75, 0.2521], ["C", 0.85, 0.45, 0.2521], ["C", 0.95, 0.15, 0.2521], ["C", 0.05, 0.85, 0.2521], ["C", 0.15, 0.55, 0.2521], ["Si", 0.1, 0.2, 0.2161], ["Si", 0.2, 0.9, 0.2161], ["Si", 0.3, 0.6, 0.2161], ["Si", 0.4, 0.3, 0.2161], ["Si", 0.5, 1.0, 0.2161], ["Si", 0.6, 0.7, 0.2161], ["Si", 0.7, 0.4, 0.2161], ["Si", 0.8, 0.1, 0.2161], ["Si", 0.9, 0.8, 0.2161], ["Si", 1.0, 0.5, 0.2161], ["C", 0.15, 0.05, 0.1801], ["C", 0.45, 0.15, 0.1801], ["C", 0.35, 0.45, 0.1801], ["C", 0.65, 0.55, 0.1801], ["C", 0.55, 0.85, 0.1801], ["C", 0.85, 0.95, 0.1801], ["C", 0.75, 0.25, 0.1801], ["C", 0.05, 0.35, 0.1801], ["C", 0.95, 0.65, 0.1801], ["C", 0.25, 0.75, 0.1801], ["Si", 0.0, 0.0, 0.1441], ["Si", 0.3, 0.1, 0.1441], ["Si", 0.2, 0.4, 0.1441], ["Si", 0.5, 0.5, 0.1441], ["Si", 0.4, 0.8, 0.1441], ["Si", 0.7, 0.9, 0.1441], ["Si", 0.6, 0.2, 0.1441], ["Si", 0.9, 0.3, 0.1441], ["Si", 0.8, 0.6, 0.1441], ["Si", 0.1, 0.7, 0.1441], ["C", 0.25, 0.25, 0.1081], ["C", 0.35, 0.95, 0.1081], ["C", 0.45, 0.65, 0.1081], ["C", 0.55, 0.35, 0.1081], ["C", 0.65, 0.05, 0.1081], ["C", 0.75, 0.75, 0.1081], ["C", 0.85, 0.45, 0.1081], ["C", 0.95, 0.15, 0.1081], ["C", 0.05, 0.85, 0.1081], ["C", 0.15, 0.55, 0.1081], ["Si", 0.0982, 0.1987, 0.0724], ["Si", 0.1933, 0.8995, 0.0703], ["Si", 0.2959, 0.6031, 0.0728], ["Si", 0.4037, 0.301, 0.0717], ["Si", 0.5003, 0.0034, 0.0724], ["Si", 0.5977, 0.7005, 0.0728], ["Si", 0.6944, 0.3992, 0.0712], ["Si", 0.7989, 0.1016, 0.0722], ["Si", 0.904, 0.801, 0.0712], ["Si", 0.0008, 0.5007, 0.073], ["C", 0.1419, 0.0498, 0.0337], ["C", 0.4543, 0.1525, 0.0333], ["C", 0.3476, 0.4533, 0.0395], ["C", 0.641, 0.5494, 0.0347], ["C", 0.547, 0.852, 0.0382], ["C", 0.8515, 0.9529, 0.0363], ["C", 0.7447, 0.2505, 0.0348], ["C", 0.0494, 0.3504, 0.0383], ["C", 0.9521, 0.6476, 0.0354], ["C", 0.2408, 0.7494, 0.0331], ["Si", 0.981, 0.0287, 0.9956], ["Si", 0.2975, 0.0997, 0.0016], ["Si", 0.2058, 0.3853, 0.0041], ["Si", 0.4756, 0.5305, 0.001], ["Si", 0.394, 0.8151, 0.0024], ["Si", 0.7017, 0.8904, 0.0042], ["Si", 0.6123, 0.1772, 0.9939], ["Si", 0.8959, 0.3161, 0.0032], ["Si", 0.7971, 0.5996, 0.0029], ["Si", 0.1006, 0.6657, 0.9941], ["Ti", 0.065, 0.8663, 0.8094], ["O", 0.2329, 0.2508, 0.8031], ["O", 0.306, 0.9433, 0.681], ["O", 0.7184, 0.1695, 0.5385], ["O", 0.1402, 0.9297, 0.7428], ["Ti", 0.2569, 0.1636, 0.5898], ["O", 0.7365, 0.5429, 0.5482], ["O", 0.0781, 0.238, 0.8814], ["O", 0.4902, 0.0821, 0.8247], ["O", 0.166, 0.4836, 0.8457], ["Ti", 0.6269, 0.2059, 0.8124], ["O", 0.0702, 0.4346, 0.7496], ["O", 0.1273, 0.1784, 0.6353], ["O", 0.412, 0.3127, 0.883], ["O", 0.8468, 0.4579, 0.9766], ["O", 0.9701, 0.9478, 0.95], ["O", 0.9671, 0.0533, 0.5695], ["O", 0.9358, 0.6626, 0.7002], ["O", 0.1137, 0.3588, 0.4639], ["O", 0.7454, 0.9158, 0.7048], ["O", 0.7577, 0.1937, 0.855], ["O", 0.5705, 0.9301, 0.6272], ["Ti", 0.6641, 0.0426, 0.663], ["O", 0.7033, 0.6694, 0.6436], ["O", 0.2233, 0.9441, 0.8333], ["O", 0.1618, 0.5181, 0.9759], ["Ti", 0.948, 0.815, 0.9053], ["Ti", 0.3954, 0.8696, 0.6319], ["Ti", 0.2844, 0.7978, 0.7303], ["Ti", 0.1476, 0.6382, 0.5853], ["O", 0.8916, 0.8822, 0.7816], ["Ti", 0.9404, 0.1446, 0.8545], ["O", 0.1387, 0.7086, 0.7807], ["Ti", 0.4043, 0.9166, 0.8276], ["O", 0.7196, 0.2397, 0.4544], ["O", 0.2466, 0.2428, 0.9767], ["Si", 0.5242, 0.3162, 0.6351], ["O", 0.5118, 0.8381, 0.457], ["Si", 0.5205, 0.3728, 0.9184], ["O", 0.1796, 0.0554, 0.4566], ["Si", 0.7061, 0.5308, 0.7889], ["O", 0.9687, 0.9638, 0.8634], ["O", 0.1826, 0.229, 0.54], ["Ti", 0.0669, 0.3619, 0.5226], ["O", 0.4352, 0.7376, 0.6843], ["Ti", 0.0539, 0.5227, 0.6932], ["O", 0.4484, 0.1502, 0.4557], ["Ti", 0.1342, 0.0352, 0.6903], ["Ti", 0.3489, 0.5857, 0.6612], ["O", 0.2305, 0.6174, 0.71], ["O", 0.7482, 0.7456, 0.9795], ["O", 0.4046, 0.8279, 0.7732], ["O", 0.9438, 0.3852, 0.6686], ["Ti", 0.2338, 0.3153, 0.8577], ["Ti", 0.7594, 0.3501, 0.553], ["O", 0.9342, 0.3394, 0.5773], ["Ti", 0.9488, 0.2427, 0.6319], ["O", 0.6217, 0.3879, 0.7952], ["O", 0.7301, 0.913, 0.4841], ["Ti", 0.9891, 0.8887, 0.5942], ["Ti", 0.0464, 0.5723, 0.8107], ["O", 0.5557, 0.1923, 0.6701], ["O", 0.1669, 0.5226, 0.6389], ["O", 0.3993, 0.2734, 0.6024], ["O", 0.2392, 0.7461, 0.4565], ["O", 0.6093, 0.2565, 0.9461], ["O", 0.4469, 0.6798, 0.9755], ["O", 0.9468, 0.651, 0.4573], ["O", 0.4377, 0.4317, 0.9606], ["O", 0.4753, 0.806, 0.8717], ["O", 0.8891, 0.3549, 0.4937], ["O", 0.3338, 0.696, 0.608], ["O", 0.1283, 0.8099, 0.5633], ["O", 0.4717, 0.4484, 0.6627], ["O", 0.6508, 0.5504, 0.4563], ["O", 0.3469, 0.9565, 0.9753], ["O", 0.6895, 0.5958, 0.7391], ["O", 0.6564, 0.0236, 0.9752], ["O", 0.6568, 0.3508, 0.6045], ["Ti", 0.818, 0.017, 0.527], ["O", 0.9757, 0.1436, 0.7948], ["O", 0.8664, 0.5146, 0.8037], ["Ti", 0.8542, 0.0302, 0.7498], ["O", 0.8072, 0.1209, 0.6379], ["O", 0.9461, 0.0394, 0.4833], ["O", 0.0405, 0.9185, 0.651], ["Ti", 0.757, 0.7138, 0.6988], ["Ti", 0.7796, 0.6737, 0.5877], ["O", 0.9416, 0.1824, 0.9752], ["O", 0.2227, 0.1944, 0.7156], ["O", 0.6384, 0.6476, 0.8203], ["Ti", 0.1093, 0.2484, 0.7567], ["O", 0.8025, 0.8535, 0.5685], ["O", 0.369, 0.4556, 0.4563], ["O", 0.318, 0.9902, 0.5923], ["O", 0.0484, 0.7132, 0.9459], ["O", 0.9716, 0.13, 0.7124], ["Ti", 0.6154, 0.6821, 0.8773], ["O", 0.7035, 0.1253, 0.7644], ["O", 0.1419, 0.5232, 0.5395], ["O", 0.9586, 0.6656, 0.6031], ["O", 0.6051, 0.5037, 0.8998], ["O", 0.7731, 0.7651, 0.8959], ["O", 0.016, 0.7203, 0.8507]]}, "structure_after_r2scan": {"lattice_angstrom": [[8.708, 4.354, 0.0], [-4.354, 8.708, 0.0], [0.0, 0.0, 30.221]], "sites_fractional": [["Si", 0.0279, 0.0134, 0.4333], ["Si", 0.3113, 0.1031, 0.4273], ["Si", 0.2332, 0.4079, 0.4289], ["Si", 0.5121, 0.504, 0.4288], ["Si", 0.3817, 0.7947, 0.4282], ["Si", 0.6669, 0.8829, 0.4378], ["Si", 0.5887, 0.1957, 0.4282], ["Si", 0.8757, 0.292, 0.4411], ["Si", 0.8018, 0.6012, 0.4319], ["Si", 0.0963, 0.6989, 0.4305], ["C", 0.2586, 0.2537, 0.3936], ["C", 0.3481, 0.9488, 0.3933], ["C", 0.449, 0.6494, 0.3942], ["C", 0.5517, 0.3502, 0.394], ["C", 0.6479, 0.0408, 0.3982], ["C", 0.746, 0.7514, 0.3981], ["C", 0.8529, 0.4453, 0.4], ["C", 0.9523, 0.1563, 0.4001], ["C", 0.0481, 0.8542, 0.3975], ["C", 0.1535, 0.5499, 0.396], ["Si", 0.1005, 0.2043, 0.3611], ["Si", 0.1975, 0.9007, 0.3593], ["Si", 0.3004, 0.5999, 0.3589], ["Si", 0.4039, 0.3017, 0.358], ["Si", 0.5006, 0.9969, 0.3596], ["Si", 0.5999, 0.701, 0.3599], ["Si", 0.7039, 0.399, 0.3605], ["Si", 0.8012, 0.0978, 0.3626], ["Si", 0.897, 0.803, 0.3616], ["Si", 0.0009, 0.4965, 0.3617], ["C", 0.15, 0.05, 0.3242], ["C", 0.45, 0.15, 0.3242], ["C", 0.35, 0.45, 0.3242], ["C", 0.65, 0.55, 0.3242], ["C", 0.55, 0.85, 0.3242], ["C", 0.85, 0.95, 0.3242], ["C", 0.75, 0.25, 0.3242], ["C", 0.05, 0.35, 0.3242], ["C", 0.95, 0.65, 0.3242], ["C", 0.25, 0.75, 0.3242], ["Si", 0.0, 0.0, 0.2881], ["Si", 0.3, 0.1, 0.2881], ["Si", 0.2, 0.4, 0.2881], ["Si", 0.5, 0.5, 0.2881], ["Si", 0.4, 0.8, 0.2881], ["Si", 0.7, 0.9, 0.2881], ["Si", 0.6, 0.2, 0.2881], ["Si", 0.9, 0.3, 0.2881], ["Si", 0.8, 0.6, 0.2881], ["Si", 0.1, 0.7, 0.2881], ["C", 0.25, 0.25, 0.2521], ["C", 0.35, 0.95, 0.2521], ["C", 0.45, 0.65, 0.2521], ["C", 0.55, 0.35, 0.2521], ["C", 0.65, 0.05, 0.2521], ["C", 0.75, 0.75, 0.2521], ["C", 0.85, 0.45, 0.2521], ["C", 0.95, 0.15, 0.2521], ["C", 0.05, 0.85, 0.2521], ["C", 0.15, 0.55, 0.2521], ["Si", 0.1, 0.2, 0.2161], ["Si", 0.2, 0.9, 0.2161], ["Si", 0.3, 0.6, 0.2161], ["Si", 0.4, 0.3, 0.2161], ["Si", 0.5, 1.0, 0.2161], ["Si", 0.6, 0.7, 0.2161], ["Si", 0.7, 0.4, 0.2161], ["Si", 0.8, 0.1, 0.2161], ["Si", 0.9, 0.8, 0.2161], ["Si", 1.0, 0.5, 0.2161], ["C", 0.15, 0.05, 0.1801], ["C", 0.45, 0.15, 0.1801], ["C", 0.35, 0.45, 0.1801], ["C", 0.65, 0.55, 0.1801], ["C", 0.55, 0.85, 0.1801], ["C", 0.85, 0.95, 0.1801], ["C", 0.75, 0.25, 0.1801], ["C", 0.05, 0.35, 0.1801], ["C", 0.95, 0.65, 0.1801], ["C", 0.25, 0.75, 0.1801], ["Si", 0.0, 0.0, 0.1441], ["Si", 0.3, 0.1, 0.1441], ["Si", 0.2, 0.4, 0.1441], ["Si", 0.5, 0.5, 0.1441], ["Si", 0.4, 0.8, 0.1441], ["Si", 0.7, 0.9, 0.1441], ["Si", 0.6, 0.2, 0.1441], ["Si", 0.9, 0.3, 0.1441], ["Si", 0.8, 0.6, 0.1441], ["Si", 0.1, 0.7, 0.1441], ["C", 0.25, 0.25, 0.1081], ["C", 0.35, 0.95, 0.1081], ["C", 0.45, 0.65, 0.1081], ["C", 0.55, 0.35, 0.1081], ["C", 0.65, 0.05, 0.1081], ["C", 0.75, 0.75, 0.1081], ["C", 0.85, 0.45, 0.1081], ["C", 0.95, 0.15, 0.1081], ["C", 0.05, 0.85, 0.1081], ["C", 0.15, 0.55, 0.1081], ["Si", 0.0984, 0.1983, 0.0724], ["Si", 0.1947, 0.8991, 0.0707], ["Si", 0.2981, 0.601, 0.0728], ["Si", 0.4043, 0.3005, 0.0715], ["Si", 0.5013, 0.0022, 0.0723], ["Si", 0.598, 0.6996, 0.0726], ["Si", 0.6954, 0.3989, 0.0714], ["Si", 0.8001, 0.1003, 0.0725], ["Si", 0.9046, 0.8008, 0.0711], ["Si", 0.0014, 0.5007, 0.0726], ["C", 0.1436, 0.0492, 0.0337], ["C", 0.4565, 0.1518, 0.0334], ["C", 0.3496, 0.4516, 0.038], ["C", 0.6424, 0.5488, 0.0345], ["C", 0.5485, 0.8508, 0.038], ["C", 0.8524, 0.9516, 0.0358], ["C", 0.748, 0.2492, 0.036], ["C", 0.0501, 0.3495, 0.0384], ["C", 0.9546, 0.6493, 0.0344], ["C", 0.2449, 0.7486, 0.0347], ["Si", 0.9828, 0.0289, 0.9962], ["Si", 0.2998, 0.0992, 0.0017], ["Si", 0.2048, 0.384, 0.0041], ["Si", 0.4785, 0.5287, 0.9999], ["Si", 0.3954, 0.8137, 0.0029], ["Si", 0.7024, 0.8883, 0.0038], ["Si", 0.6186, 0.1746, 0.9962], ["Si", 0.8969, 0.3146, 0.0036], ["Si", 0.7984, 0.5994, 0.0027], ["Si", 0.1118, 0.6674, 0.9962], ["Ti", 0.1308, 0.8492, 0.8074], ["O", 0.3198, 0.2407, 0.7986], ["O", 0.3663, 0.9113, 0.6768], ["O", 0.7535, 0.1238, 0.5424], ["O", 0.1992, 0.9021, 0.7378], ["Ti", 0.3121, 0.1291, 0.586], ["O", 0.7902, 0.4986, 0.55], ["O", 0.1472, 0.2259, 0.8762], ["O", 0.562, 0.0643, 0.8221], ["O", 0.2412, 0.474, 0.8448], ["Ti", 0.6998, 0.1854, 0.8099], ["O", 0.1393, 0.4022, 0.7454], ["O", 0.1795, 0.144, 0.6303], ["O", 0.473, 0.3029, 0.8806], ["O", 0.8492, 0.4568, 0.977], ["O", 0.9725, 0.9512, 0.949], ["O", 0.019, 0.9979, 0.5594], ["O", 0.0025, 0.6393, 0.6999], ["O", 0.128, 0.3542, 0.4651], ["O", 0.8079, 0.8869, 0.7031], ["O", 0.833, 0.1772, 0.8514], ["O", 0.6301, 0.8894, 0.6227], ["Ti", 0.7204, 0.0024, 0.6595], ["O", 0.7667, 0.6324, 0.6451], ["O", 0.2892, 0.9339, 0.8278], ["O", 0.1594, 0.5168, 0.976], ["Ti", 0.995, 0.8209, 0.9062], ["Ti", 0.4538, 0.833, 0.6275], ["Ti", 0.3515, 0.775, 0.727], ["Ti", 0.2072, 0.5927, 0.5853], ["O", 0.9574, 0.8647, 0.7802], ["Ti", 0.0141, 0.1314, 0.8486], ["O", 0.2005, 0.6883, 0.7808], ["Ti", 0.4701, 0.9018, 0.8235], ["O", 0.7197, 0.2432, 0.4569], ["O", 0.2506, 0.2429, 0.9765], ["Si", 0.575, 0.2773, 0.6368], ["O", 0.513, 0.8408, 0.4568], ["Si", 0.5585, 0.3739, 0.9202], ["O", 0.1774, 0.0565, 0.4548], ["Si", 0.7748, 0.5092, 0.7896], ["O", 0.0408, 0.9539, 0.8615], ["O", 0.235, 0.1893, 0.5358], ["Ti", 0.1041, 0.315, 0.523], ["O", 0.4997, 0.7094, 0.6828], ["Ti", 0.1151, 0.4931, 0.692], ["O", 0.4488, 0.1505, 0.4554], ["Ti", 0.1926, 0.0001, 0.6844], ["Ti", 0.4115, 0.5536, 0.6622], ["O", 0.291, 0.5977, 0.7093], ["O", 0.748, 0.7441, 0.9779], ["O", 0.4733, 0.8119, 0.7696], ["O", 0.9965, 0.3605, 0.668], ["Ti", 0.3036, 0.304, 0.8537], ["Ti", 0.8047, 0.3021, 0.5544], ["O", 0.9809, 0.2859, 0.5779], ["Ti", 0.0009, 0.2072, 0.6364], ["O", 0.6886, 0.3673, 0.7953], ["O", 0.7356, 0.8781, 0.4865], ["Ti", 0.0478, 0.8444, 0.5881], ["Ti", 0.1092, 0.5639, 0.8147], ["O", 0.6089, 0.1477, 0.6696], ["O", 0.2326, 0.4837, 0.6405], ["O", 0.4512, 0.2381, 0.6028], ["O", 0.2412, 0.7469, 0.4555], ["O", 0.6352, 0.2586, 0.9496], ["O", 0.4447, 0.6783, 0.9757], ["O", 0.9509, 0.6503, 0.4565], ["O", 0.4552, 0.4349, 0.9566], ["O", 0.5323, 0.7921, 0.8681], ["O", 0.9159, 0.311, 0.4957], ["O", 0.3961, 0.6554, 0.6075], ["O", 0.1901, 0.7595, 0.5599], ["O", 0.5249, 0.4077, 0.666], ["O", 0.6535, 0.5515, 0.4561], ["O", 0.3473, 0.9551, 0.9758], ["O", 0.7571, 0.57, 0.7396], ["O", 0.6567, 0.0221, 0.9753], ["O", 0.7082, 0.3141, 0.6073], ["Ti", 0.8452, 0.9698, 0.5267], ["O", 0.0539, 0.1206, 0.7887], ["O", 0.9358, 0.4912, 0.8032], ["Ti", 0.9191, 0.0055, 0.7448], ["O", 0.8603, 0.0792, 0.6325], ["O", 0.9412, 0.014, 0.4779], ["O", 0.1028, 0.8837, 0.6448], ["Ti", 0.8238, 0.6852, 0.6986], ["Ti", 0.8403, 0.6255, 0.5887], ["O", 0.9436, 0.1816, 0.9753], ["O", 0.2842, 0.161, 0.7101], ["O", 0.7064, 0.6263, 0.8206], ["Ti", 0.1924, 0.2237, 0.7549], ["O", 0.8567, 0.8018, 0.5671], ["O", 0.3734, 0.4572, 0.4558], ["O", 0.3723, 0.9545, 0.5894], ["O", 0.0976, 0.7331, 0.9472], ["O", 0.0245, 0.0974, 0.702], ["Ti", 0.672, 0.6702, 0.8765], ["O", 0.7757, 0.108, 0.7609], ["O", 0.1884, 0.468, 0.5433], ["O", 0.0214, 0.6208, 0.6037], ["O", 0.6511, 0.5002, 0.9025], ["O", 0.8276, 0.7544, 0.8946], ["O", 0.0759, 0.7092, 0.851]]}, "definitions": "The barrier for holes is the channel's valence edge less the insulator's, and that for electrons is the insulator's conduction edge less the channel's. By our own rule, the glass's valence edge passes over one filled level for every 20 anions, which in oxides usually puts it 0.2 to 0.7 eV under the highest, and with nitrogen can put it further. Its conduction edge passes over up to as many empty levels that are spread over fewer than ten atoms.", "run_times": ["r²SCAN and HSE06 on the channel's crystal in our DFT code (8 atoms): 9 s on 16 vCPUs (AMD EPYC).", "melt, quench and vibrations of the glass with PET-MAD, 6 runs (108 atoms): 3,238 to 3,544 s each on 4 vCPUs (AMD EPYC).", "r²SCAN relaxation of the glass in our DFT code, 6 runs (108 atoms): 211 to 749 s each on 16 vCPUs (AMD EPYC, Intel Xeon).", "levels of the glass in our DFT code, once with HSE06 and twice with dielectric-dependent PBE0, 6 runs (108 atoms): 334 to 877 s each on 16 vCPUs (AMD EPYC, Intel Xeon).", "melt and quench of the insulator on the channel with PET-MAD, 10 runs (234 atoms): 900 to 1,662 s each on 16 vCPUs (AMD EPYC, Intel Xeon).", "r²SCAN relaxation of the stack in our DFT code, 10 runs (234 atoms): 97 to 421 s each on 16 vCPUs (AMD EPYC, Intel Xeon)."]}